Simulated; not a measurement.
{"material": "amorphous Si₀.₈Ca₀.₂O₁.₈ on 4H-SiC", "family": "amorphous insulators on GaN and silicon carbide", "design": {"channel": "4H-SiC", "host": "Si", "guest": "Ca", "share": 0.2, "nitrogen": 0}, "what": "one periodic stack of amorphous Si₀.₈Ca₀.₂O₁.₈ and 4H-SiC(0001), with two interfaces", "formula": "Ca8C120H24O84Si152", "method": "Quenched from the melt with the learned potential PET-MAD, and partly relaxed in r²SCAN with the channel's inner planes held. The barriers use this stack's line-up, HSE06 edges for the channel, and dielectric-dependent PBE0 edges for the vibrating glass. The channel is two mirrored halves, whose backs are capped with hydrogen and face each other across a gap.", "check_against_measurements": {"summary": "Barriers for holes were compared with 18 photoemission values from three groups, mostly of simple oxides on GaN. A change of insulator within one group's values was 0.63 eV off, against 1.03 eV for predicting no change, but among the metal oxides alone it was hardly better than predicting no change. Barriers for electrons failed the same check (1.6 eV off, no better than no change), and oxynitrides, the interface's own dipole and the other properties are unchecked.", "properties": {"barrier for holes": {"bar": "missed, with an error in a change of 0.63 eV, where 0.5 was allowed and predicting no change gives 1.03", "least_change_taken_as_resolved": "0.65 eV"}}, "failed": {"barrier for electrons": "an error in a change of 1.63 eV, against a bar of 0.50 and 1.60 for predicting no change"}}, "known_limit": "Against 12 measured cases on GaN and SiC, ten of this method's conduction edges were within about 0.8 eV, as often high as low. MgO's was about 3 eV too low, and that of an oxide of Al and Ti 1.5 eV too high. So a change in the barrier for electrons between insulators was no better than predicting none.", "caveats": ["By our own rule, a cell is partly crystallised if its cations' strongest Bragg peak is over half a perfect crystal's. Glassy ones have 0.15 to 0.4 of it, and some lie between.", "The hybrid's gaps of these glasses can miss those of real films by about 2 eV either way. Silica's is 9.9 eV against a measured 8.9 (Afanas'ev and Stesmans, 2000), and MgO's barriers on GaN are 2.3 eV for holes and 0.1 for electrons, against a measured 1.2 and 2.8 (Supardan and colleagues, 2019)."], "against_photoemission": "This very pair wasn't compared. In the check's SiO₂ on 4H-SiC, the insulator's conduction edge over the channel's valence edge is 0.13 eV above one group's measured value, and the barrier for holes is 0.88 eV above one group's measured value. This design may miss by another amount.", "quench_ps": 13.8, "partly_crystallised": false, "strongest_bragg_peak_of_the_cations": 0.172, "barriers_ev": {"electrons": 2.513, "holes": 2.719}, "r2scan_gap_at_one_k_point_ev": 0.835, "largest_force_left_ev_angstrom": 0.103, "structure_from_learned_potential": {"lattice_angstrom": [[9.228, 5.328, 0.0], [-9.228, 5.328, 0.0], [0.0, 0.0, 48.816]], "sites_fractional": [["Si", 0.0001, 0.5029, 0.555], ["Si", 0.1735, 0.8389, 0.5629], ["Si", 0.9946, 0.0017, 0.5607], ["Si", 0.1691, 0.3308, 0.5631], ["Si", 0.3372, 0.6697, 0.5616], ["Si", 0.3332, 0.172, 0.5616], ["Si", 0.5086, 0.5046, 0.5619], ["Si", 0.6665, 0.8374, 0.56], ["Si", 0.4995, 0.0019, 0.5611], ["Si", 0.6647, 0.3417, 0.5643], ["Si", 0.833, 0.6737, 0.5624], ["Si", 0.8309, 0.1656, 0.5617], ["C", 0.1684, 0.6696, 0.5488], ["C", 0.3337, 0.0039, 0.5485], ["C", 0.1642, 0.1663, 0.5481], ["C", 0.3354, 0.5008, 0.5503], ["C", 0.4994, 0.8352, 0.5475], ["C", 0.5009, 0.3355, 0.5482], ["C", 0.6697, 0.6721, 0.5476], ["C", 0.8321, 0.0035, 0.5467], ["C", 0.6671, 0.1732, 0.5504], ["C", 0.8335, 0.5047, 0.5494], ["C", 0.0037, 0.8363, 0.5502], ["C", 0.0015, 0.335, 0.55], ["Si", 0.1675, 0.6679, 0.5093], ["Si", 0.3331, 0.001, 0.51], ["Si", 0.1664, 0.1666, 0.5099], ["Si", 0.3343, 0.4999, 0.5106], ["Si", 0.5001, 0.8335, 0.5095], ["Si", 0.5001, 0.3332, 0.5101], ["Si", 0.6672, 0.6677, 0.5096], ["Si", 0.8328, 0.0004, 0.5091], ["Si", 0.6661, 0.1678, 0.5107], ["Si", 0.8323, 0.5006, 0.5097], ["Si", 0.0008, 0.8341, 0.5104], ["Si", 0.0004, 0.3327, 0.5097], ["C", 0.1667, 0.5, 0.497], ["C", 0.3333, 0.8333, 0.497], ["C", 0.1667, 1.0, 0.497], ["C", 0.3333, 0.3333, 0.497], ["C", 0.5, 0.6667, 0.497], ["C", 0.5, 0.1667, 0.497], ["C", 0.6667, 0.5, 0.497], ["C", 0.8333, 0.8333, 0.497], ["C", 0.6667, 1.0, 0.497], ["C", 0.8333, 0.3333, 0.497], ["C", 0.0, 0.6667, 0.497], ["C", 0.0, 0.1667, 0.497], ["Si", 0.1667, 0.5, 0.4582], ["Si", 0.3333, 0.8333, 0.4582], ["Si", 0.1667, 1.0, 0.4582], ["Si", 0.3333, 0.3333, 0.4582], ["Si", 0.5, 0.6667, 0.4582], ["Si", 0.5, 0.1667, 0.4582], ["Si", 0.6667, 0.5, 0.4582], ["Si", 0.8333, 0.8333, 0.4582], ["Si", 0.6667, 1.0, 0.4582], ["Si", 0.8333, 0.3333, 0.4582], ["Si", 0.0, 0.6667, 0.4582], ["Si", 0.0, 0.1667, 0.4582], ["C", 0.1667, 0.6667, 0.4453], ["C", 0.3333, 0.0, 0.4453], ["C", 0.1667, 0.1667, 0.4453], ["C", 0.3333, 0.5, 0.4453], ["C", 0.5, 0.8333, 0.4453], ["C", 0.5, 0.3333, 0.4453], ["C", 0.6667, 0.6667, 0.4453], ["C", 0.8333, 0.0, 0.4453], ["C", 0.6667, 0.1667, 0.4453], ["C", 0.8333, 0.5, 0.4453], ["C", 0.0, 0.8333, 0.4453], ["C", 0.0, 0.3333, 0.4453], ["Si", 0.1667, 0.6667, 0.4066], ["Si", 0.3333, 0.0, 0.4066], ["Si", 0.1667, 0.1667, 0.4066], ["Si", 0.3333, 0.5, 0.4066], ["Si", 0.5, 0.8333, 0.4066], ["Si", 0.5, 0.3333, 0.4066], ["Si", 0.6667, 0.6667, 0.4066], ["Si", 0.8333, 0.0, 0.4066], ["Si", 0.6667, 0.1667, 0.4066], ["Si", 0.8333, 0.5, 0.4066], ["Si", 0.0, 0.8333, 0.4066], ["Si", 0.0, 0.3333, 0.4066], ["C", 1.0, 0.5, 0.3939], ["C", 0.1667, 0.8333, 0.3939], ["C", 0.0, 0.0, 0.3939], ["C", 0.1667, 0.3333, 0.3939], ["C", 0.3333, 0.6667, 0.3939], ["C", 0.3333, 0.1667, 0.3939], ["C", 0.5, 0.5, 0.3939], ["C", 0.6667, 0.8333, 0.3939], ["C", 0.5, 1.0, 0.3939], ["C", 0.6667, 0.3333, 0.3939], ["C", 0.8333, 0.6667, 0.3939], ["C", 0.8333, 0.1667, 0.3939], ["Si", 1.0, 0.5, 0.3551], ["Si", 0.1667, 0.8333, 0.3551], ["Si", 0.0, 0.0, 0.3551], ["Si", 0.1667, 0.3333, 0.3551], ["Si", 0.3333, 0.6667, 0.3551], ["Si", 0.3333, 0.1667, 0.3551], ["Si", 0.5, 0.5, 0.3551], ["Si", 0.6667, 0.8333, 0.3551], ["Si", 0.5, 1.0, 0.3551], ["Si", 0.6667, 0.3333, 0.3551], ["Si", 0.8333, 0.6667, 0.3551], ["Si", 0.8333, 0.1667, 0.3551], ["C", 0.1667, 0.6667, 0.3421], ["C", 0.3333, 0.0, 0.3421], ["C", 0.1667, 0.1667, 0.3421], ["C", 0.3333, 0.5, 0.3421], ["C", 0.5, 0.8333, 0.3421], ["C", 0.5, 0.3333, 0.3421], ["C", 0.6667, 0.6667, 0.3421], ["C", 0.8333, 0.0, 0.3421], ["C", 0.6667, 0.1667, 0.3421], ["C", 0.8333, 0.5, 0.3421], ["C", 0.0, 0.8333, 0.3421], ["C", 0.0, 0.3333, 0.3421], ["H", 0.1667, 0.6667, 0.3202], ["H", 0.3333, 0.0, 0.3202], ["H", 0.1667, 0.1667, 0.3202], ["H", 0.3333, 0.5, 0.3202], ["H", 0.5, 0.8333, 0.3202], ["H", 0.5, 0.3333, 0.3202], ["H", 0.6667, 0.6667, 0.3202], ["H", 0.8333, 0.0, 0.3202], ["H", 0.6667, 0.1667, 0.3202], ["H", 0.8333, 0.5, 0.3202], ["H", 0.0, 0.8333, 0.3202], ["H", 0.0, 0.3333, 0.3202], ["Si", 0.9976, 0.5012, 0.0008], ["Si", 0.1697, 0.8385, 0.9994], ["Si", 0.0024, 0.0008, 0.0008], ["Si", 0.167, 0.3374, 0.0009], ["Si", 0.3274, 0.6619, 0.9994], ["Si", 0.3395, 0.1734, 0.0005], ["Si", 0.4996, 0.5039, 0.9982], ["Si", 0.6626, 0.8387, 0.9999], ["Si", 0.4997, 0.0048, 0.0004], ["Si", 0.6684, 0.3371, 0.0015], ["Si", 0.8312, 0.6761, 0.9994], ["Si", 0.8354, 0.165, 1.0], ["C", 0.1653, 0.6691, 0.0125], ["C", 0.3336, 0.0034, 0.0132], ["C", 0.1688, 0.1698, 0.0119], ["C", 0.3331, 0.5017, 0.0134], ["C", 0.4937, 0.8334, 0.0118], ["C", 0.5026, 0.3388, 0.0135], ["C", 0.6649, 0.6722, 0.0124], ["C", 0.834, 0.9999, 0.0132], ["C", 0.6695, 0.1682, 0.0132], ["C", 0.8334, 0.5069, 0.0118], ["C", 0.0022, 0.835, 0.013], ["C", 0.9976, 0.3337, 0.0133], ["Si", 0.1667, 0.6673, 0.0514], ["Si", 0.3333, 0.0004, 0.0517], ["Si", 0.1674, 0.1674, 0.0514], ["Si", 0.3337, 0.5005, 0.0516], ["Si", 0.4984, 0.8328, 0.0513], ["Si", 0.5002, 0.3345, 0.0517], ["Si", 0.6662, 0.6676, 0.0512], ["Si", 0.8333, 0.9997, 0.0517], ["Si", 0.6672, 0.1667, 0.0518], ["Si", 0.8333, 0.5016, 0.0514], ["Si", 0.0004, 0.8333, 0.0516], ["Si", 0.9993, 0.3332, 0.0518], ["C", 0.1667, 0.5, 0.0644], ["C", 0.3333, 0.8333, 0.0644], ["C", 0.1667, 1.0, 0.0644], ["C", 0.3333, 0.3333, 0.0644], ["C", 0.5, 0.6667, 0.0644], ["C", 0.5, 0.1667, 0.0644], ["C", 0.6667, 0.5, 0.0644], ["C", 0.8333, 0.8333, 0.0644], ["C", 0.6667, 1.0, 0.0644], ["C", 0.8333, 0.3333, 0.0644], ["C", 0.0, 0.6667, 0.0644], ["C", 0.0, 0.1667, 0.0644], ["Si", 0.1667, 0.5, 0.1032], ["Si", 0.3333, 0.8333, 0.1032], ["Si", 0.1667, 1.0, 0.1032], ["Si", 0.3333, 0.3333, 0.1032], ["Si", 0.5, 0.6667, 0.1032], ["Si", 0.5, 0.1667, 0.1032], ["Si", 0.6667, 0.5, 0.1032], ["Si", 0.8333, 0.8333, 0.1032], ["Si", 0.6667, 1.0, 0.1032], ["Si", 0.8333, 0.3333, 0.1032], ["Si", 0.0, 0.6667, 0.1032], ["Si", 0.0, 0.1667, 0.1032], ["C", 0.1667, 0.6667, 0.1161], ["C", 0.3333, 0.0, 0.1161], ["C", 0.1667, 0.1667, 0.1161], ["C", 0.3333, 0.5, 0.1161], ["C", 0.5, 0.8333, 0.1161], ["C", 0.5, 0.3333, 0.1161], ["C", 0.6667, 0.6667, 0.1161], ["C", 0.8333, 0.0, 0.1161], ["C", 0.6667, 0.1667, 0.1161], ["C", 0.8333, 0.5, 0.1161], ["C", 0.0, 0.8333, 0.1161], ["C", 0.0, 0.3333, 0.1161], ["Si", 0.1667, 0.6667, 0.1547], ["Si", 0.3333, 0.0, 0.1547], ["Si", 0.1667, 0.1667, 0.1547], ["Si", 0.3333, 0.5, 0.1547], ["Si", 0.5, 0.8333, 0.1547], ["Si", 0.5, 0.3333, 0.1547], ["Si", 0.6667, 0.6667, 0.1547], ["Si", 0.8333, 0.0, 0.1547], ["Si", 0.6667, 0.1667, 0.1547], ["Si", 0.8333, 0.5, 0.1547], ["Si", 0.0, 0.8333, 0.1547], ["Si", 0.0, 0.3333, 0.1547], ["C", 1.0, 0.5, 0.1675], ["C", 0.1667, 0.8333, 0.1675], ["C", 0.0, 0.0, 0.1675], ["C", 0.1667, 0.3333, 0.1675], ["C", 0.3333, 0.6667, 0.1675], ["C", 0.3333, 0.1667, 0.1675], ["C", 0.5, 0.5, 0.1675], ["C", 0.6667, 0.8333, 0.1675], ["C", 0.5, 1.0, 0.1675], ["C", 0.6667, 0.3333, 0.1675], ["C", 0.8333, 0.6667, 0.1675], ["C", 0.8333, 0.1667, 0.1675], ["Si", 1.0, 0.5, 0.2063], ["Si", 0.1667, 0.8333, 0.2063], ["Si", 0.0, 0.0, 0.2063], ["Si", 0.1667, 0.3333, 0.2063], ["Si", 0.3333, 0.6667, 0.2063], ["Si", 0.3333, 0.1667, 0.2063], ["Si", 0.5, 0.5, 0.2063], ["Si", 0.6667, 0.8333, 0.2063], ["Si", 0.5, 1.0, 0.2063], ["Si", 0.6667, 0.3333, 0.2063], ["Si", 0.8333, 0.6667, 0.2063], ["Si", 0.8333, 0.1667, 0.2063], ["C", 0.1667, 0.6667, 0.2192], ["C", 0.3333, 0.0, 0.2192], ["C", 0.1667, 0.1667, 0.2192], ["C", 0.3333, 0.5, 0.2192], ["C", 0.5, 0.8333, 0.2192], ["C", 0.5, 0.3333, 0.2192], ["C", 0.6667, 0.6667, 0.2192], ["C", 0.8333, 0.0, 0.2192], ["C", 0.6667, 0.1667, 0.2192], ["C", 0.8333, 0.5, 0.2192], ["C", 0.0, 0.8333, 0.2192], ["C", 0.0, 0.3333, 0.2192], ["H", 0.1667, 0.6667, 0.2412], ["H", 0.3333, 0.0, 0.2412], ["H", 0.1667, 0.1667, 0.2412], ["H", 0.3333, 0.5, 0.2412], ["H", 0.5, 0.8333, 0.2412], ["H", 0.5, 0.3333, 0.2412], ["H", 0.6667, 0.6667, 0.2412], ["H", 0.8333, 0.0, 0.2412], ["H", 0.6667, 0.1667, 0.2412], ["H", 0.8333, 0.5, 0.2412], ["H", 0.0, 0.8333, 0.2412], ["H", 0.0, 0.3333, 0.2412], ["Si", 0.4597, 0.4747, 0.6562], ["Si", 0.8899, 0.2764, 0.8443], ["O", 0.727, 0.851, 0.7027], ["O", 0.4888, 0.8516, 0.7245], ["Ca", 0.0314, 0.1076, 0.8487], ["Si", 0.3351, 0.7738, 0.8349], ["O", 0.4281, 0.2255, 0.8787], ["O", 0.5055, 0.0334, 0.9668], ["O", 0.6777, 0.8583, 0.5932], ["O", 0.3362, 0.6913, 0.5944], ["Si", 0.7689, 0.4831, 0.8496], ["O", 0.2469, 0.6253, 0.7095], ["O", 0.8319, 0.7053, 0.9661], ["O", 0.0155, 0.2291, 0.7304], ["O", 0.3482, 0.3724, 0.6339], ["O", 0.8437, 0.8839, 0.8547], ["O", 0.1998, 0.8376, 0.5965], ["O", 0.2778, 0.6277, 0.8174], ["O", 0.159, 0.3525, 0.9677], ["Si", 0.8216, 0.9986, 0.608], ["O", 0.9766, 0.8543, 0.7194], ["O", 0.6684, 0.7793, 0.754], ["O", 0.2466, 0.2064, 0.7142], ["O", 0.4714, 0.38, 0.681], ["Si", 0.5157, 0.1843, 0.9557], ["O", 0.8738, 0.7834, 0.6683], ["O", 0.7993, 0.9754, 0.6393], ["Si", 0.8957, 0.8851, 0.6943], ["Si", 0.3481, 0.803, 0.8936], ["Si", 0.4148, 0.1072, 0.901], ["Si", 0.2933, 0.5155, 0.697], ["O", 0.2627, 0.732, 0.8649], ["O", 0.0315, 0.3115, 0.8255], ["Si", 0.3176, 0.5921, 0.7872], ["O", 0.7584, 0.7536, 0.8049], ["Ca", 0.4245, 0.5592, 0.927], ["O", 0.2656, 0.0298, 0.9188], ["Si", 0.3977, 0.0297, 0.799], ["O", 0.6616, 0.3223, 0.9679], ["O", 0.5181, 0.4993, 0.8939], ["O", 0.7893, 0.5268, 0.6385], ["O", 0.9158, 0.2401, 0.7768], ["O", 0.464, 0.7579, 0.9019], ["Si", 0.7531, 0.002, 0.9454], ["Si", 0.4128, 0.3483, 0.7129], ["O", 0.9341, 0.2579, 0.8745], ["O", 0.5991, 0.4357, 0.8439], ["O", 0.0824, 0.1454, 0.7983], ["O", 0.7306, 0.43, 0.8825], ["Ca", 0.6808, 0.9102, 0.8833], ["O", 0.1817, 0.8516, 0.9656], ["O", 0.9714, 0.6676, 0.7563], ["O", 0.961, 0.9886, 0.5937], ["O", 0.7896, 0.2963, 0.7364], ["O", 0.3256, 0.1834, 0.5945], ["Si", 0.654, 0.8766, 0.7298], ["Ca", 0.578, 0.8044, 0.6499], ["O", 0.394, 0.8434, 0.6402], ["Si", 0.1457, 0.4869, 0.9538], ["O", 0.2962, 0.6328, 0.9657], ["O", 0.3014, 0.8789, 0.8168], ["O", 0.9884, 0.0596, 0.6893], ["Si", 0.8925, 0.6253, 0.6643], ["Si", 0.1322, 0.0236, 0.7944], ["O", 0.0538, 0.7068, 0.6533], ["O", 0.5541, 0.1042, 0.8157], ["O", 0.872, 0.6516, 0.8416], ["Si", 0.641, 0.7702, 0.7866], ["O", 0.6039, 0.5889, 0.6399], ["Si", 0.2377, 0.2333, 0.6166], ["O", 0.3004, 0.108, 0.8043], ["Si", 0.8694, 0.2105, 0.7441], ["Ca", 0.5448, 0.1296, 0.7326], ["O", 0.3867, 0.4855, 0.7204], ["Si", 0.686, 0.5316, 0.614], ["Si", 0.1005, 0.2082, 0.7044], ["O", 0.0347, 0.9148, 0.8198], ["O", 0.1285, 0.4613, 0.9222], ["Si", 0.1743, 0.868, 0.9325], ["O", 0.0082, 0.8199, 0.9255], ["O", 0.3699, 0.1804, 0.9672], ["O", 0.655, 0.8677, 0.9668], ["O", 0.8227, 0.6724, 0.5957], ["O", 0.4354, 0.9806, 0.8877], ["O", 0.4302, 0.0156, 0.7685], ["O", 0.0037, 0.9886, 0.9672], ["Si", 0.8697, 0.7952, 0.8306], ["O", 0.7735, 0.1035, 0.8369], ["O", 0.4837, 0.6292, 0.7911], ["Si", 0.061, 0.2851, 0.7934], ["O", 0.4818, 0.9825, 0.5939], ["O", 0.4037, 0.5808, 0.6706], ["O", 0.8398, 0.5415, 0.6922], ["O", 0.1438, 0.105, 0.6361], ["O", 0.1588, 0.36, 0.6874], ["O", 0.8365, 0.3891, 0.837], ["Si", 0.3118, 0.7523, 0.7324], ["Si", 0.3512, 0.8385, 0.6098], ["O", 0.4976, 0.5098, 0.966], ["O", 0.8384, 0.1454, 0.9661], ["O", 0.5408, 0.2024, 0.9232], ["O", 0.1635, 0.3057, 0.5958], ["O", 0.2273, 0.7695, 0.9172], ["O", 0.6489, 0.923, 0.7949], ["O", 0.3041, 0.6854, 0.7628], ["O", 0.7166, 0.0674, 0.9193], ["O", 0.2071, 0.421, 0.7824], ["O", 0.1097, 0.9535, 0.7652], ["Ca", 0.7826, 0.5009, 0.7332], ["O", 0.5153, 0.8655, 0.8409], ["Si", 0.0666, 0.8194, 0.7426], ["Si", 0.9114, 0.8496, 0.9469], ["Si", 0.6237, 0.0024, 0.8206], ["O", 0.8223, 0.9092, 0.929], ["O", 0.2242, 0.8403, 0.7305], ["O", 0.543, 0.5165, 0.5939], ["Si", 0.556, 0.3992, 0.877], ["Ca", 0.8728, 0.3214, 0.9136], ["O", 0.7397, 0.0429, 0.7395], ["Ca", 0.042, 0.8752, 0.6298], ["O", 0.8342, 0.1469, 0.5947], ["O", 0.5238, 0.3287, 0.7314], ["O", 0.6742, 0.38, 0.5966], ["O", 0.0063, 0.4934, 0.967]]}, "structure_after_r2scan": {"lattice_angstrom": [[9.228, 5.328, 0.0], [-9.228, 5.328, 0.0], [0.0, 0.0, 48.816]], "sites_fractional": [["Si", 0.9993, 0.5009, 0.5554], ["Si", 0.172, 0.8373, 0.5624], ["Si", 0.9937, 0.9988, 0.5605], ["Si", 0.1691, 0.329, 0.5632], ["Si", 0.336, 0.6679, 0.5615], ["Si", 0.3316, 0.1688, 0.5614], ["Si", 0.5079, 0.5019, 0.5619], ["Si", 0.665, 0.8346, 0.5598], ["Si", 0.4976, 0.9991, 0.5612], ["Si", 0.6635, 0.3371, 0.5635], ["Si", 0.8321, 0.6702, 0.5624], ["Si", 0.8302, 0.1626, 0.562], ["C", 0.1674, 0.6677, 0.5487], ["C", 0.3331, 0.0024, 0.5483], ["C", 0.1631, 0.1643, 0.5481], ["C", 0.3349, 0.4994, 0.5505], ["C", 0.4986, 0.8333, 0.5475], ["C", 0.4992, 0.3328, 0.5481], ["C", 0.6688, 0.6699, 0.5477], ["C", 0.8312, 0.0011, 0.5467], ["C", 0.6664, 0.1696, 0.5504], ["C", 0.8326, 0.5019, 0.549], ["C", 0.0023, 0.8338, 0.55], ["C", 0.0007, 0.3328, 0.5503], ["Si", 0.1672, 0.6675, 0.5094], ["Si", 0.333, 0.0008, 0.51], ["Si", 0.1663, 0.1662, 0.5099], ["Si", 0.3343, 0.4997, 0.5108], ["Si", 0.5, 0.8331, 0.5096], ["Si", 0.4996, 0.3326, 0.5101], ["Si", 0.6671, 0.6675, 0.5098], ["Si", 0.8326, 1.0, 0.5092], ["Si", 0.6658, 0.1669, 0.5107], ["Si", 0.8324, 0.5003, 0.5096], ["Si", 0.0006, 0.8336, 0.5104], ["Si", 0.0002, 0.3324, 0.5098], ["C", 0.1667, 0.5, 0.497], ["C", 0.3333, 0.8333, 0.497], ["C", 0.1667, 1.0, 0.497], ["C", 0.3333, 0.3333, 0.497], ["C", 0.5, 0.6667, 0.497], ["C", 0.5, 0.1667, 0.497], ["C", 0.6667, 0.5, 0.497], ["C", 0.8333, 0.8333, 0.497], ["C", 0.6667, 1.0, 0.497], ["C", 0.8333, 0.3333, 0.497], ["C", 0.0, 0.6667, 0.497], ["C", 0.0, 0.1667, 0.497], ["Si", 0.1667, 0.5, 0.4582], ["Si", 0.3333, 0.8333, 0.4582], ["Si", 0.1667, 1.0, 0.4582], ["Si", 0.3333, 0.3333, 0.4582], ["Si", 0.5, 0.6667, 0.4582], ["Si", 0.5, 0.1667, 0.4582], ["Si", 0.6667, 0.5, 0.4582], ["Si", 0.8333, 0.8333, 0.4582], ["Si", 0.6667, 1.0, 0.4582], ["Si", 0.8333, 0.3333, 0.4582], ["Si", 0.0, 0.6667, 0.4582], ["Si", 0.0, 0.1667, 0.4582], ["C", 0.1667, 0.6667, 0.4453], ["C", 0.3333, 0.0, 0.4453], ["C", 0.1667, 0.1667, 0.4453], ["C", 0.3333, 0.5, 0.4453], ["C", 0.5, 0.8333, 0.4453], ["C", 0.5, 0.3333, 0.4453], ["C", 0.6667, 0.6667, 0.4453], ["C", 0.8333, 0.0, 0.4453], ["C", 0.6667, 0.1667, 0.4453], ["C", 0.8333, 0.5, 0.4453], ["C", 0.0, 0.8333, 0.4453], ["C", 0.0, 0.3333, 0.4453], ["Si", 0.1667, 0.6667, 0.4066], ["Si", 0.3333, 0.0, 0.4066], ["Si", 0.1667, 0.1667, 0.4066], ["Si", 0.3333, 0.5, 0.4066], ["Si", 0.5, 0.8333, 0.4066], ["Si", 0.5, 0.3333, 0.4066], ["Si", 0.6667, 0.6667, 0.4066], ["Si", 0.8333, 0.0, 0.4066], ["Si", 0.6667, 0.1667, 0.4066], ["Si", 0.8333, 0.5, 0.4066], ["Si", 0.0, 0.8333, 0.4066], ["Si", 0.0, 0.3333, 0.4066], ["C", 1.0, 0.5, 0.3939], ["C", 0.1667, 0.8333, 0.3939], ["C", 0.0, 0.0, 0.3939], ["C", 0.1667, 0.3333, 0.3939], ["C", 0.3333, 0.6667, 0.3939], ["C", 0.3333, 0.1667, 0.3939], ["C", 0.5, 0.5, 0.3939], ["C", 0.6667, 0.8333, 0.3939], ["C", 0.5, 1.0, 0.3939], ["C", 0.6667, 0.3333, 0.3939], ["C", 0.8333, 0.6667, 0.3939], ["C", 0.8333, 0.1667, 0.3939], ["Si", 1.0, 0.5, 0.3551], ["Si", 0.1667, 0.8333, 0.3551], ["Si", 0.0, 0.0, 0.3551], ["Si", 0.1667, 0.3333, 0.3551], ["Si", 0.3333, 0.6667, 0.3551], ["Si", 0.3333, 0.1667, 0.3551], ["Si", 0.5, 0.5, 0.3551], ["Si", 0.6667, 0.8333, 0.3551], ["Si", 0.5, 1.0, 0.3551], ["Si", 0.6667, 0.3333, 0.3551], ["Si", 0.8333, 0.6667, 0.3551], ["Si", 0.8333, 0.1667, 0.3551], ["C", 0.1667, 0.6667, 0.3421], ["C", 0.3333, 0.0, 0.3421], ["C", 0.1667, 0.1667, 0.3421], ["C", 0.3333, 0.5, 0.3421], ["C", 0.5, 0.8333, 0.3421], ["C", 0.5, 0.3333, 0.3421], ["C", 0.6667, 0.6667, 0.3421], ["C", 0.8333, 0.0, 0.3421], ["C", 0.6667, 0.1667, 0.3421], ["C", 0.8333, 0.5, 0.3421], ["C", 0.0, 0.8333, 0.3421], ["C", 0.0, 0.3333, 0.3421], ["H", 0.1667, 0.6667, 0.3202], ["H", 0.3333, 0.0, 0.3202], ["H", 0.1667, 0.1667, 0.3202], ["H", 0.3333, 0.5, 0.3202], ["H", 0.5, 0.8333, 0.3202], ["H", 0.5, 0.3333, 0.3202], ["H", 0.6667, 0.6667, 0.3202], ["H", 0.8333, 0.0, 0.3202], ["H", 0.6667, 0.1667, 0.3202], ["H", 0.8333, 0.5, 0.3202], ["H", 0.0, 0.8333, 0.3202], ["H", 0.0, 0.3333, 0.3202], ["Si", 0.9982, 0.4987, 0.0005], ["Si", 0.1694, 0.8351, 0.9997], ["Si", 0.002, 0.9977, 0.0007], ["Si", 0.1675, 0.335, 0.0008], ["Si", 0.3277, 0.6597, 0.9994], ["Si", 0.3394, 0.1703, 0.0002], ["Si", 0.4996, 0.501, 0.9984], ["Si", 0.663, 0.8358, 0.0003], ["Si", 0.4998, 0.0017, 0.0007], ["Si", 0.6678, 0.3342, 0.0012], ["Si", 0.8312, 0.6724, 0.9997], ["Si", 0.8353, 0.1624, 0.9998], ["C", 0.1652, 0.6666, 0.0125], ["C", 0.3333, 0.0007, 0.0132], ["C", 0.1688, 0.1672, 0.0116], ["C", 0.3335, 0.4996, 0.0134], ["C", 0.4942, 0.8311, 0.0119], ["C", 0.5024, 0.3359, 0.0134], ["C", 0.6651, 0.6694, 0.0124], ["C", 0.8346, 0.9981, 0.0132], ["C", 0.6699, 0.1662, 0.0131], ["C", 0.8334, 0.5037, 0.0116], ["C", 0.0021, 0.8325, 0.013], ["C", 0.9978, 0.3314, 0.0131], ["Si", 0.1665, 0.6667, 0.0514], ["Si", 0.3332, 1.0, 0.0517], ["Si", 0.1675, 0.167, 0.0513], ["Si", 0.3337, 0.5002, 0.0515], ["Si", 0.4982, 0.8322, 0.0513], ["Si", 0.5001, 0.334, 0.0516], ["Si", 0.6661, 0.6671, 0.0512], ["Si", 0.8335, 0.9994, 0.0517], ["Si", 0.6674, 0.1664, 0.0517], ["Si", 0.8333, 0.501, 0.0513], ["Si", 0.0003, 0.8329, 0.0516], ["Si", 0.9992, 0.3327, 0.0516], ["C", 0.1667, 0.5, 0.0644], ["C", 0.3333, 0.8333, 0.0644], ["C", 0.1667, 1.0, 0.0644], ["C", 0.3333, 0.3333, 0.0644], ["C", 0.5, 0.6667, 0.0644], ["C", 0.5, 0.1667, 0.0644], ["C", 0.6667, 0.5, 0.0644], ["C", 0.8333, 0.8333, 0.0644], ["C", 0.6667, 1.0, 0.0644], ["C", 0.8333, 0.3333, 0.0644], ["C", 0.0, 0.6667, 0.0644], ["C", 0.0, 0.1667, 0.0644], ["Si", 0.1667, 0.5, 0.1032], ["Si", 0.3333, 0.8333, 0.1032], ["Si", 0.1667, 1.0, 0.1032], ["Si", 0.3333, 0.3333, 0.1032], ["Si", 0.5, 0.6667, 0.1032], ["Si", 0.5, 0.1667, 0.1032], ["Si", 0.6667, 0.5, 0.1032], ["Si", 0.8333, 0.8333, 0.1032], ["Si", 0.6667, 1.0, 0.1032], ["Si", 0.8333, 0.3333, 0.1032], ["Si", 0.0, 0.6667, 0.1032], ["Si", 0.0, 0.1667, 0.1032], ["C", 0.1667, 0.6667, 0.1161], ["C", 0.3333, 0.0, 0.1161], ["C", 0.1667, 0.1667, 0.1161], ["C", 0.3333, 0.5, 0.1161], ["C", 0.5, 0.8333, 0.1161], ["C", 0.5, 0.3333, 0.1161], ["C", 0.6667, 0.6667, 0.1161], ["C", 0.8333, 0.0, 0.1161], ["C", 0.6667, 0.1667, 0.1161], ["C", 0.8333, 0.5, 0.1161], ["C", 0.0, 0.8333, 0.1161], ["C", 0.0, 0.3333, 0.1161], ["Si", 0.1667, 0.6667, 0.1547], ["Si", 0.3333, 0.0, 0.1547], ["Si", 0.1667, 0.1667, 0.1547], ["Si", 0.3333, 0.5, 0.1547], ["Si", 0.5, 0.8333, 0.1547], ["Si", 0.5, 0.3333, 0.1547], ["Si", 0.6667, 0.6667, 0.1547], ["Si", 0.8333, 0.0, 0.1547], ["Si", 0.6667, 0.1667, 0.1547], ["Si", 0.8333, 0.5, 0.1547], ["Si", 0.0, 0.8333, 0.1547], ["Si", 0.0, 0.3333, 0.1547], ["C", 1.0, 0.5, 0.1675], ["C", 0.1667, 0.8333, 0.1675], ["C", 0.0, 0.0, 0.1675], ["C", 0.1667, 0.3333, 0.1675], ["C", 0.3333, 0.6667, 0.1675], ["C", 0.3333, 0.1667, 0.1675], ["C", 0.5, 0.5, 0.1675], ["C", 0.6667, 0.8333, 0.1675], ["C", 0.5, 1.0, 0.1675], ["C", 0.6667, 0.3333, 0.1675], ["C", 0.8333, 0.6667, 0.1675], ["C", 0.8333, 0.1667, 0.1675], ["Si", 1.0, 0.5, 0.2063], ["Si", 0.1667, 0.8333, 0.2063], ["Si", 0.0, 0.0, 0.2063], ["Si", 0.1667, 0.3333, 0.2063], ["Si", 0.3333, 0.6667, 0.2063], ["Si", 0.3333, 0.1667, 0.2063], ["Si", 0.5, 0.5, 0.2063], ["Si", 0.6667, 0.8333, 0.2063], ["Si", 0.5, 1.0, 0.2063], ["Si", 0.6667, 0.3333, 0.2063], ["Si", 0.8333, 0.6667, 0.2063], ["Si", 0.8333, 0.1667, 0.2063], ["C", 0.1667, 0.6667, 0.2192], ["C", 0.3333, 0.0, 0.2192], ["C", 0.1667, 0.1667, 0.2192], ["C", 0.3333, 0.5, 0.2192], ["C", 0.5, 0.8333, 0.2192], ["C", 0.5, 0.3333, 0.2192], ["C", 0.6667, 0.6667, 0.2192], ["C", 0.8333, 0.0, 0.2192], ["C", 0.6667, 0.1667, 0.2192], ["C", 0.8333, 0.5, 0.2192], ["C", 0.0, 0.8333, 0.2192], ["C", 0.0, 0.3333, 0.2192], ["H", 0.1667, 0.6667, 0.2412], ["H", 0.3333, 0.0, 0.2412], ["H", 0.1667, 0.1667, 0.2412], ["H", 0.3333, 0.5, 0.2412], ["H", 0.5, 0.8333, 0.2412], ["H", 0.5, 0.3333, 0.2412], ["H", 0.6667, 0.6667, 0.2412], ["H", 0.8333, 0.0, 0.2412], ["H", 0.6667, 0.1667, 0.2412], ["H", 0.8333, 0.5, 0.2412], ["H", 0.0, 0.8333, 0.2412], ["H", 0.0, 0.3333, 0.2412], ["Si", 0.4658, 0.4594, 0.6564], ["Si", 0.8948, 0.2454, 0.8465], ["O", 0.7397, 0.8131, 0.7067], ["O", 0.4973, 0.8113, 0.7281], ["Ca", 0.0364, 0.0763, 0.8513], ["Si", 0.3377, 0.7401, 0.837], ["O", 0.4358, 0.1913, 0.8766], ["O", 0.5058, 0.0277, 0.967], ["O", 0.6746, 0.8533, 0.5932], ["O", 0.3345, 0.6896, 0.5945], ["Si", 0.7761, 0.4533, 0.851], ["O", 0.2522, 0.587, 0.7135], ["O", 0.8328, 0.6982, 0.9662], ["O", 0.0281, 0.1899, 0.7319], ["O", 0.3526, 0.3631, 0.6338], ["O", 0.8477, 0.8537, 0.8574], ["O", 0.1964, 0.8364, 0.5961], ["O", 0.2829, 0.5895, 0.8211], ["O", 0.1609, 0.3494, 0.9676], ["Si", 0.8205, 0.9923, 0.6083], ["O", 0.9936, 0.824, 0.7206], ["O", 0.6765, 0.7435, 0.7577], ["O", 0.2598, 0.1734, 0.7125], ["O", 0.4817, 0.3599, 0.6796], ["Si", 0.5155, 0.1774, 0.9557], ["O", 0.8823, 0.7558, 0.6696], ["O", 0.7938, 0.9567, 0.6393], ["Si", 0.9052, 0.8514, 0.6964], ["Si", 0.3447, 0.7749, 0.8957], ["Si", 0.4197, 0.0828, 0.9011], ["Si", 0.301, 0.4836, 0.6989], ["O", 0.261, 0.7068, 0.8667], ["O", 0.0307, 0.2705, 0.827], ["Si", 0.3255, 0.5552, 0.791], ["O", 0.7685, 0.7183, 0.808], ["Ca", 0.4113, 0.5191, 0.9265], ["O", 0.2684, 0.0126, 0.9181], ["Si", 0.4054, 0.9952, 0.7998], ["O", 0.66, 0.3174, 0.9676], ["O", 0.5081, 0.4569, 0.8939], ["O", 0.7838, 0.5054, 0.6385], ["O", 0.9261, 0.2065, 0.7777], ["O", 0.4577, 0.7255, 0.9038], ["Si", 0.7538, 0.9943, 0.9457], ["Si", 0.4252, 0.3161, 0.7115], ["O", 0.9452, 0.2368, 0.8767], ["O", 0.6089, 0.41, 0.8442], ["O", 0.0872, 0.1076, 0.8001], ["O", 0.7325, 0.3991, 0.8836], ["Ca", 0.6792, 0.8813, 0.8857], ["O", 0.1804, 0.8449, 0.9659], ["O", 0.97, 0.624, 0.7563], ["O", 0.9581, 0.9819, 0.5935], ["O", 0.8041, 0.2593, 0.7352], ["O", 0.3204, 0.1749, 0.5944], ["Si", 0.6635, 0.8386, 0.733], ["Ca", 0.5629, 0.7782, 0.6431], ["O", 0.3906, 0.8383, 0.64], ["Si", 0.1484, 0.4847, 0.9538], ["O", 0.2966, 0.6296, 0.9658], ["O", 0.3089, 0.8406, 0.8166], ["O", 0.9959, 0.0253, 0.6903], ["Si", 0.9075, 0.605, 0.6616], ["Si", 0.137, 0.9852, 0.7969], ["O", 0.0579, 0.6921, 0.6464], ["O", 0.5592, 0.069, 0.8172], ["O", 0.8832, 0.6232, 0.8453], ["Si", 0.6497, 0.7349, 0.7902], ["O", 0.6065, 0.5781, 0.6399], ["Si", 0.2356, 0.2274, 0.6166], ["O", 0.3064, 0.0707, 0.8056], ["Si", 0.8814, 0.174, 0.745], ["Ca", 0.5585, 0.094, 0.7328], ["O", 0.3978, 0.4503, 0.721], ["Si", 0.6875, 0.5203, 0.6137], ["Si", 0.1108, 0.1746, 0.7048], ["O", 0.0431, 0.8841, 0.8235], ["O", 0.1328, 0.4538, 0.9222], ["Si", 0.1732, 0.8542, 0.9328], ["O", 0.0088, 0.8125, 0.9254], ["O", 0.3697, 0.1748, 0.9668], ["O", 0.6563, 0.863, 0.9671], ["O", 0.8228, 0.6641, 0.5959], ["O", 0.4402, 0.9524, 0.8899], ["O", 0.4429, 0.9884, 0.7693], ["O", 0.0023, 0.9827, 0.9671], ["Si", 0.8776, 0.7645, 0.834], ["O", 0.7734, 0.0711, 0.8412], ["O", 0.4921, 0.5946, 0.7951], ["Si", 0.0671, 0.2476, 0.7952], ["O", 0.4771, 0.9781, 0.5939], ["O", 0.4076, 0.5601, 0.6723], ["O", 0.8793, 0.5215, 0.6895], ["O", 0.1368, 0.101, 0.636], ["O", 0.166, 0.329, 0.6889], ["O", 0.8421, 0.3581, 0.8383], ["Si", 0.3201, 0.7149, 0.7362], ["Si", 0.344, 0.8352, 0.6098], ["O", 0.4976, 0.5032, 0.9661], ["O", 0.8387, 0.1412, 0.9657], ["O", 0.541, 0.1882, 0.9232], ["O", 0.1657, 0.304, 0.5959], ["O", 0.2221, 0.7503, 0.9183], ["O", 0.6596, 0.8885, 0.7988], ["O", 0.3119, 0.649, 0.7667], ["O", 0.716, 0.0541, 0.9191], ["O", 0.2171, 0.3841, 0.7857], ["O", 0.1075, 0.9065, 0.7684], ["Ca", 0.7988, 0.4634, 0.7292], ["O", 0.5169, 0.8317, 0.8437], ["Si", 0.0714, 0.7791, 0.7446], ["Si", 0.9123, 0.8419, 0.9471], ["Si", 0.6278, 0.9681, 0.8236], ["O", 0.8209, 0.8984, 0.9292], ["O", 0.232, 0.8019, 0.7342], ["O", 0.5445, 0.5111, 0.5938], ["Si", 0.5577, 0.3665, 0.8768], ["Ca", 0.8767, 0.3065, 0.9141], ["O", 0.7488, 0.0062, 0.742], ["Ca", 0.0312, 0.8687, 0.6301], ["O", 0.8328, 0.1403, 0.595], ["O", 0.5396, 0.2937, 0.7283], ["O", 0.6726, 0.3713, 0.5958], ["O", 0.0078, 0.4897, 0.9666]]}, "definitions": "The barrier for holes is the channel's valence edge less the insulator's, and that for electrons is the insulator's conduction edge less the channel's. By our own rule, the glass's valence edge passes over one filled level for every 20 anions, which in oxides usually puts it 0.2 to 0.7 eV under the highest, and with nitrogen can put it further. Its conduction edge passes over up to as many empty levels that are spread over fewer than ten atoms.", "run_times": ["r²SCAN and HSE06 on the channel's crystal (8 atoms): 8 s on 16 vCPUs (Intel Xeon).", "melt, quench and vibrations of the glass with PET-MAD, 6 runs (112 atoms): 963 to 2,879 s each on 4 vCPUs (AMD EPYC, Intel Xeon).", "r²SCAN relaxation of the glass in the DFT code, 6 runs (112 atoms): 143 to 340 s each on 16 vCPUs (AMD EPYC).", "levels of the glass in the DFT code, once with HSE06 and twice with dielectric-dependent PBE0, 6 runs (112 atoms): 212 to 683 s each on 16 vCPUs (AMD EPYC, Intel Xeon).", "melt and quench of the insulator on the channel with PET-MAD, 10 runs (292 atoms): 801 to 4,091 s each on 16 vCPUs (AMD EPYC, Intel Xeon).", "r²SCAN relaxation of the stack in the DFT code, 10 runs (388 atoms): 167 to 301 s each on 16 vCPUs (AMD EPYC)."]}